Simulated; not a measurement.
{"formula": "Li5TcO5", "space_group": "C2/m", "property": "refractive index and optical absorption", "method": {"name": "r²SCAN by independent particles, moved to HSE06's gap, without excitons, local fields, phonons or spin–orbit coupling", "program": "dft", "known_error": "We have no test on magnets, and in our tests on 54 other crystals with direct gaps over 1.2 eV, it missed the refractive index measured below the gap by 3% on average."}, "notes": ["The onsets share the error of HSE06's gap. In our one test on a magnet of a 4d or 5d metal HSE06's gap was about 2 eV wider than the measured one, and in 44 magnetic insulators of 3d metals it missed by 0.7 eV on average.", "The remaining notes are on the crystal's structure and ground state.", "r²SCAN can choose the wrong magnetic order, or give one to a crystal that really has none."], "caution": "Some of these results are doubtful; see the notes after them.", "values": {"refractive_index_at_long_wavelengths": 2.18, "electronic_permittivity": 4.75, "refractive_index_at_589_nm": 2.02, "refractive_index_at_589_nm_by_polarisation": {"along a": 1.55, "nearly perpendicular to the ab plane": 2.14, "nearly perpendicular to the ac plane": 2.38}, "birefringence_at_long_wavelengths": 0.143, "birefringence_at_589_nm": 0.828, "abbe_number": null, "onset_of_direct_absorption_at_1_per_μm_eV": 1.78, "onset_above_band_gap_eV": 0.2, "onset_of_direct_absorption_at_10_per_μm_eV": 2.01, "direct_absorption_at_589_nm_per_μm": 8.8, "efficiency_of_an_ideal_solar_cell_0.5_μm_thick_by_direct_absorption_percent": 18.6}, "structure": {"cell": {"a": 9.515, "b": 3.958, "c": 5.7, "beta": 108.63}, "sites": [["Li", "2a", 0, 0, 0], ["Li", "4i", 0.2944, 0, 0.1618], ["Li", "4i", 0.3129, 0, 0.6367], ["Tc", "2c", 0, 0, 0.5], ["O", "2d", 0, 0.5, 0.5], ["O", "4i", 0.1465, 0, 0.3269], ["O", "4i", 0.1557, 0, 0.8178]], "relaxed_in": "r²SCAN", "starting_structure": "a calculated one from the Alexandria database"}, "ground_state": {"method": "r²SCAN", "program": "dft", "energy_above_hull_meV_per_atom": 13, "magnetic_order": "antiferromagnetic"}, "notes_on_the_results": {"notes": ["Every transition is moved up by 1.32 eV, which makes the least direct gap 1.58 eV, as in HSE06. That is also its band gap.", "The transition across r²SCAN's least direct gap is forbidden or nearly so: its Kane energy 2|p|²/m is under 0.01 eV. No transition at that point up to 3.0 eV higher has a mean Kane energy of 1 eV.", "Some polarisation reaches 1 per μm at 1.70 eV, and at 1.92 eV all of them do, a spread of 0.22 eV. The first polarisation lies at 39° from a and the last at 29° from b, 85° apart.", "Up to 9 eV, the mean ε₂, smoothed by 0.1 eV, has 5 peaks, of which the lowest in energy and the most prominent are 1.6 at 2.0 eV, 7.8 at 3.3 eV, 3.0 at 4.1 eV and 4.8 at 5.6 eV.", "Light of 589 nm lies above the direct gap, so the index there is the real part of a complex one, which we haven't tested and which can change fast with the wavelength. The mean index doesn't rise from 656 nm to 486, where it is 2.54 and 2.39, so it has no Abbe number.", "Sunlight (AM1.5G) offers 26.0 mA/cm² above the band gap of 1.58 eV, of which a film 500 nm thick on a mirror, with no reflection at its front, absorbs 15.9. With only the radiative loss of a perfect absorber with that gap, a film's efficiency would be 18.6%. That is as uncertain as the absorption near the edge.", "The shift exceeds the gap that it corrects, so the strength of the absorption near the edge is uncertain. Where that absorption is strong, the index is uncertain too, even at long wavelengths. In a magnet one shift for all transitions is crude, and those within an ion's own shell, which colour many such crystals, are missing.", "HSE06 can hold up moments and open a false gap in a compound of a 4d or 5d metal that is really a metal, as many ruthenates and molybdates are.", "The remaining notes are on the crystal's structure and ground state.", "Against the structure on which the magnetic orders were first compared, the lowest one's relaxation strains the crystal by up to 2.2% and shifts atoms by up to 0.07 Å.", "Without a U, the gap in r²SCAN of a compound with moments on an open d shell can be several times too narrow."]}, "run_times": {"this_property": ["HSE06 single point with band energies (22 atoms, 36 k-points, bands at 6 k-points, spin-polarised): 24 s on 16 vCPUs (AMD EPYC).", "r²SCAN single point with independent-particle optics (22 atoms, 210 k-points, 122 bands, k·p interpolation between the k-points, spin-polarised): 1.8 min on 16 vCPUs (Intel Xeon).", "r²SCAN single point with independent-particle optics (22 atoms, 210 k-points, 1 k-point for the optics, 35 empty bands, spin-polarised): 32 s on 16 vCPUs (Intel Xeon).", "Together these used 43 vCPU-minutes."]}}